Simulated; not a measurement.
{"formula": "Y2Pd4GaGe3", "space_group": "P-4m2", "property": "Bader charges", "method": {"name": "r²SCAN, with Bader's analysis of the density", "program": "our DFT code", "known_error": "In our tests on over 100 crystals, our DFT code's and VASP's mean charges of an element differed by 0.01 e in the median, and by about 0.3 e at most, in perchlorates, where our DFT code's match a calculation with all the electrons."}, "notes": ["Sites are numbered by element in the order of the structure's list, and are given only where an element's atoms differ by 0.05 e or more.", "A Bader charge is not an oxidation state: in a salt it's usually smaller, and in an alloy it also counts how the atoms share the space.", "Our own script averages the atoms' charges, and gives any maximum of the density on a bond between two like atoms of a non-metal or metalloid to those atoms.", "Electrons between the atoms, as in an electride, count as an atom's unless the density has a maximum there."], "structure": {"cell": {"a": 4.19, "c": 10.372}, "sites": [["Y", "2g", 0, 0.5, 0.2491], ["Pd", "1a", 0, 0, 0], ["Pd", "1b", 0.5, 0.5, 0], ["Pd", "2g", 0, 0.5, 0.6329], ["Ga", "1c", 0.5, 0.5, 0.5], ["Ge", "1d", 0, 0, 0.5], ["Ge", "2g", 0, 0.5, 0.8661]], "relaxed_in": "r²SCAN", "starting_structure": "a calculated one from the Alexandria database"}, "values": {"mean_charges_e": {"Y": 1.79, "Pd": -0.87, "Ga": 0.27, "Ge": -0.12}, "charges_of_unlike_sites_e": {"Pd1": -0.63, "Pd2": -0.63, "Pd3": -1.11, "Ge1": -0.07, "Ge2": -0.14}, "mean_basin_volumes_Å3": {"Y": 16.0, "Pd": 20.4, "Ga": 15.2, "Ge": 17.7}}, "ground_state": {"method": "r²SCAN", "program": "our DFT code", "energy_above_hull_meV_per_atom": 28, "magnetic_order": "none"}, "run_times": {"this_property": ["Our DFT code, r²SCAN single point with Bader charges (10 atoms, 486 k-points): 44 s on 4 vCPUs (AMD EPYC)."]}}